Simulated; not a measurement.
{"formula": "Y6SbTe2Se3", "space_group": "C2/m", "property": "electric field gradients and quadrupole couplings", "method": {"name": "r²SCAN+rVV10", "program": "dft", "known_error": "In our tests on 74 crystals, 83 quadrupole couplings of various elements lay typically 10% from the measured ones, and within 25% four times in five, though small ones can be far off."}, "notes": ["The gradients are for atoms at rest. Vzz is the tensor's principal value of largest size. A coupling is the size of eQVzz/h, for the isotope's tabulated quadrupole moment Q (Stone, IAEA, INDC(NDS)-0833, 2021). A site's number counts its element's sites in the structure's order.", "Spin–orbit coupling is left out, which can move the gradients at and beside Sb and Te. In our tests it moved some heavy elements' by next to nothing, and Bi's in Bi₂Se₃ by over half."], "caution": "Some of these results are doubtful; see the notes after them.", "structure": {"cell": {"a": 7.273, "b": 12.573, "c": 7.322, "beta": 109.3}, "sites": [["Y", "4i", 0.23, 0, 0.7206], ["Y", "8j", 0.2464, 0.3372, 0.7234], ["Sb", "2a", 0, 0, 0], ["Te", "4g", 0, 0.3343, 0], ["Se", "2d", 0, 0.5, 0.5], ["Se", "4h", 0, 0.1707, 0.5]], "relaxed_in": "r²SCAN+rVV10", "starting_structure": "a calculated one from the Alexandria database"}, "values": {"sites": {"Y1": {"Vzz_1e21_V_per_m2": -1.99, "asymmetry": 0.24}, "Y2": {"Vzz_1e21_V_per_m2": -2.3, "asymmetry": 0.09}, "Sb": {"Vzz_1e21_V_per_m2": 0.52, "asymmetry": 0.18, "Vzz_axis": "at 44° to its shortest bond (to Y)", "isotope": "121Sb", "quadrupole_coupling_size_MHz": 6.8, "highest_NQR_line_MHz": 2.03}, "Te": {"Vzz_1e21_V_per_m2": 4.4, "asymmetry": 0.07}, "Se1": {"Vzz_1e21_V_per_m2": 2.74, "asymmetry": 0.97}, "Se2": {"Vzz_1e21_V_per_m2": -2.33, "asymmetry": 0.24}}}, "ground_state": {"method": "r²SCAN+rVV10", "program": "dft", "energy_above_hull_meV_per_atom": 27, "magnetic_order": "none"}, "notes_on_the_results": {"notes": ["At Sb, a coarser mesh of k-points changes the gradient by 16%.", "By Löwdin's projections, Sb's p orbital along the axis of Vzz holds 1.33 electrons, and the two across it 1.34 each on average. These counts move charge from anions to cations, so they compare only between sites with like neighbours, and to about 0.03 electron. In our tests an imbalance of under 0.2 electron followed the gradient poorly.", "At Y1, Y2, Te, Se1 and Se2, a coarser mesh of k-points may change the gradient by up to a quarter, or by 0.04 × 10²¹ V/m² where it is small.", "Where the asymmetry is near 1, Vzz's sign and axis say little."]}, "run_times": {"this_property": ["r²SCAN+rVV10 single point with electric field gradients, 2 runs (12 atoms): 17 s (288 k-points) and 38 s (600 k-points) on 16 vCPUs (AMD EPYC).", "r²SCAN+rVV10 single point (12 atoms, 288 k-points): 28 s on 16 vCPUs (AMD EPYC).", "Together these used 22 vCPU-minutes."]}}